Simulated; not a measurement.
{"formula": "TlCuHgCl5", "space_group": "C2/c", "property": "relaxed structure and formation energy", "method": {"name": "r²SCAN+U+rVV10 (U = 3 eV on Cu)", "program": "our DFT code", "known_error": "On oxides, oxysalts and halides of mono- and divalent Cu in our tests, each left out of the fit of its elements' energies, it missed measured formation enthalpies by 0.02 eV per atom on average. Its competing phases and elements may have used any of our builds. Put on one zero, their energies agreed within 0.13 meV per atom in nine of ten, but about one magnetic run in fifty ended in another state."}, "notes": ["A learned potential took the relaxation's first steps, and DFT finished it. No distortion of lower symmetry was looked for, except any that an order of spins or orbitals brings, so the crystal may be unstable against one.", "The values with spin–orbit coupling rest on a further run, with no atom moved and the spins started along c. All the others leave it out. In our tests on six compounds, our DFT code and VASP differed by 0.01 eV per atom on average in the coupling's effect on the formation energy.", "The hull is built from a list of measured and predicted phases of these elements, in the same method. Most of those were relaxed by a learned potential and then loosely by DFT, which in a few left the potential's cell as it was.", "The energies of the metals with a U, and of O₂, F₂ and Cl₂, each have a shift that is fitted to measured formation enthalpies.", "A label such as Cl1 counts that element's sites, in the structure's order.", "The formation energy is relative to hcp Tl, Cu's fitted energy, solid Hg and Cl₂'s fitted energy.", "Our list of phases has no other structure of this formula, so none was compared.", "In our tests on five chlorides and bromides, the gap in r²SCAN with a U was up to 1.5 eV too narrow.", "r²SCAN+U+rVV10 can choose the wrong magnetic order, or give one to a crystal that really has none.", "Where Cu is beyond divalent, the gap and the moments can be false: r²SCAN with a U gave both to LaCuO₃, whose films are paramagnetic metals (Wang et al., arXiv:2504.07369, 2025)."], "caution": "Some of these results are doubtful; see the notes after them.", "structure": {"cell": {"a": 8.131, "b": 12.455, "c": 9.057, "beta": 112.53}, "sites": [["Tl", "4e", 0, 0.347, 0.25], ["Cu", "4e", 0, 0.6774, 0.25], ["Hg", "4a", 0, 0, 0], ["Cl", "4e", 0, 0.0865, 0.25], ["Cl", "8f", 0.0912, 0.2105, 0.6028], ["Cl", "8f", 0.1572, 0.4358, 0.9474]], "relaxed_in": "r²SCAN+U+rVV10 (U = 3 eV on Cu)", "before_relaxation": {"source": "a calculated one from the Alexandria database", "space_group": "C2/c", "cell": {"a": 8.397, "b": 12.483, "c": 9.493, "beta": 112.33}, "sites": [["Tl", "4e", 0, 0.3414, 0.25], ["Cu", "4e", 0, 0.6788, 0.25], ["Hg", "4a", 0, 0, 0], ["Cl", "4e", 0, 0.0794, 0.25], ["Cl", "8f", 0.0853, 0.2099, 0.6021], ["Cl", "8f", 0.1534, 0.4381, 0.9331]]}}, "values": {"formation_energy_eV_per_atom": -0.803, "energy_above_hull_meV_per_atom": 77, "band_gap_eV": 0.76, "gap_is_direct": false, "least_direct_gap_eV": 0.83, "density_g_per_cm3": 5.06, "volume_Å3_per_atom": 26.48, "magnetic_order": "antiferromagnetic", "kind_of_order_is_decided_in_this_method": true, "net_moment_μB_per_formula_unit": 0.0, "formation_energy_with_spin_orbit_eV_per_atom": -0.775, "band_gap_with_spin_orbit_eV": 0.75, "dimensions_of_bonding": 3, "is_polar": false, "nearest_neighbours_Å": {"Cu–Cl": 2.24, "Hg–Cl": 2.51, "Tl–Cl": 3.15}, "neighbours": {"Tl": "9 Cl at 3.15 to 3.61 Å", "Cu": "4 Cl (2 at 2.24 and 2 at 2.25 Å) [CuCl₄, with angles of 98, 102, 103 and 130°]", "Hg": "6 Cl (2 at 2.51, 2 at 2.76 and 2 at 2.79 Å)", "Cl1": "2 Hg at 2.51 Å (129° apart) and 1 Tl at 3.24 Å", "Cl2": "1 Cu at 2.24 Å, 1 Hg at 2.79 Å (Cu–Cl–Hg 133°) and 2 Tl at 3.15 and 3.44 Å", "Cl3": "1 Cu at 2.25 Å, 1 Hg at 2.76 Å (Cu–Cl–Hg 123°) and 2 Tl at 3.22 and 3.61 Å"}, "lowest_mixture_of_other_formulas": [{"formula": "TlHgCl3", "space_group": "Pnma", "share_of_atoms": 0.625, "formation_energy_eV_per_atom": -0.955, "structure_is_from": "the Materials Project"}, {"formula": "CuCl2", "space_group": "C2/m", "share_of_atoms": 0.375, "formation_energy_eV_per_atom": -0.754, "structure_is_from": "the Materials Project"}], "energy_above_that_mixture_meV_per_atom": 77}, "notes_on_the_results": {"notes": ["Through its 9 Cl, Tl shares edges with 4 Tl, 3 Cu and 4 Hg, and corners with 2 Cu and 2 Hg. Through its 4 Cl, Cu shares edges with 3 Tl, and corners with 2 Tl and 4 Hg. Through its 6 Cl, Hg shares edges with 4 Tl, and corners with 2 Tl, 4 Cu and 2 Hg (Hg–Cl–Hg 129°).", "Occupations of the d shells' natural orbitals, out of 1 for each spin, with U = 3 eV on Cu: Cu, majority 1.00 × 3, 0.99 × 2 and minority 1.00 × 2, 0.99 × 2, 0.45.", "The electrons with a U may settle in several states, and this is the lowest that a search found in this cell.", "The band gap is indirect, from a point near k = (0, 0.48, 0) to the zone-boundary point k = (0, 1, 0.5). The least direct gap lies at the zone-boundary point k = (0, 1, 0.5). Here k is in the reciprocal axes of the conventional cell."]}, "run_times": {"relaxation_and_ground_state": ["The learned potential PET-MAD, first guess at the structure, which DFT may not use (16 atoms): 13 s on 4 vCPUs (Intel Xeon).", "Our DFT code, r²SCAN+U+rVV10 single point, 15 runs (spin-polarised): from 6 s (16 atoms, 3×3×3 k-mesh) to 55 s (16 atoms, 128 k-points) on 16 vCPUs (Intel Xeon), summing to 7.3 min.", "Our DFT code, r²SCAN+U+rVV10 single point, 3 runs (16 atoms, light settings): from 20 s (48 k-points) to 44 s (16 k-points, spin-polarised) on 4 vCPUs (Intel Xeon), summing to 95 s.", "Our DFT code, r²SCAN+U+rVV10 search for the lowest filling of the orbitals, 2 runs (16 atoms, 9 k-points, spin-polarised, light settings): 69 s to 2.5 min each on 4 vCPUs (Intel Xeon).", "Our DFT code, r²SCAN+U+rVV10 relaxation, 3 runs (16 atoms, spin-polarised): from 28 s (48 k-points, 7 steps) to 62 s (100 k-points, 2 steps) on 16 vCPUs (Intel Xeon), summing to 2.1 min.", "Our DFT code, r²SCAN+U+rVV10 single point with band energies, 4 runs (16 atoms, spin-polarised): from 30 s (30 k-points, bands at 12 k-points) to 2.2 min (100 k-points, bands at 120 k-points) on 16 vCPUs, summing to 5.0 min.", "Our DFT code, r²SCAN+U+rVV10+SOC single point with band energies (16 atoms, 30 k-points, bands at 12 k-points): 74 s on 16 vCPUs (Intel Xeon).", "Together these used 4.5 vCPU-hours."]}}